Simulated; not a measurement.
{"material": "amorphous C₅₈Si₂₆H₁₆ at 2.070 g/cm³", "family": "covalent amorphous films", "design": {"base": "C", "second": "Si", "second_percent": 26, "third": "H", "third_percent": 16, "fourth": null, "fourth_percent": 0, "packing": 79}, "nominal_atomic_percent": {"C": 58.0, "H": 16.0, "Si": 26.0}, "method": "One cell of this glass, which learned potentials quenched from the melt and DFT then relaxed. One cell's values scatter about the glass's. Springs hindered gas molecules from forming while it was hot, and where there is Si they also hinder any O from bonding to C or H. The density is an input. So fast a quench leaves far more dangling bonds than a real film has, and the composition may really crystallise or unmix. VASP then calculated the cells in r²SCAN+rVV10 at one k-point, without spin. A cell counts as relaxed if no force is over 0.15 eV/Å. A learned potential proposes how the ions follow a strain or a field, and directions in which it slides are pinned. That can leave one cell's modulus a fifth too high. The moduli are Voigt's averages, an upper bound. Neighbours are counted within 0.4 Å of the sum of their covalent radii but not across four-membered rings, and their means are over the atoms other than hydrogen. The mean bond length averages each kind of bond's median, and leaves out bonds to hydrogen. The formation energy is from the elements' crystals and molecules, whose runs had their own cutoff and k-meshes, with no correction. The electrons' responses are plain r²SCAN's. The spectrum is of independent electrons on a finer mesh, with the empty bands raised by HSE06's shift. The index is at 633 nm, from ε∞ in a finite field, with that spectrum's dispersion. A defect's absorption can pull a cell's index below √ε∞.", "check_against_measurements": {"summary": "Against measurements on deposited films, at their measured densities, this method's mean error, and its root-mean-square error in a change, were: Young's modulus 15% high and 31% (9 cases, and 4 with no value); index 31% high and 76% (10 cases, and 7 with no value); dielectric constant κ 4% low and 23% (13 cases, and 1 with no value). Over amorphous materials of all sorts, they were 1% high and 2% for 50 bond lengths, and 1% high and 13% for 53 coordination numbers. The index did no better than predicting no change. No formation energy or thermal conductivity was compared.", "properties": {"Young's modulus": {"bar": "missed, with an error in a change of 31%, against a bar of 22% and 143% for predicting no change", "least_change_taken_as_resolved": "37%"}, "dielectric constant κ": {"bar": "missed, with an error in a change of 23%, against a bar of 15% and 40% for predicting no change", "least_change_taken_as_resolved": "27%"}, "mean bond length": {"bar": "missed, with an error in a change of 2.7% among films, against a bar of 2% and 22% for predicting no change", "least_change_taken_as_resolved": "4%"}, "mean coordination number": {"bar": "missed, with an error in a change of 13% (15% among films), against a bar of 10% and 69% for predicting no change", "least_change_taken_as_resolved": "17%"}}, "failed": {"refractive index": "an error in a change of 76%, against a bar of 3.5% and 18% for predicting no change"}}, "atoms_in_the_cell": {"C": 65, "H": 18, "Si": 29}, "density_g_per_cm3": 2.07, "youngs_modulus_gpa": 136.788, "mean_coordination": 3.436, "mean_bond_length_angstrom": 1.768, "formation_energy_ev_per_atom": 0.352, "pressure_gpa": 0.277, "bulk_modulus_gpa": 88.409, "shear_modulus_gpa": 55.062, "failures": [], "structure_from_the_learned_potential": {"cubic_cell_side_angstrom": 10.898, "positions_angstrom": {"C": [[2.227, 9.22, 7.397], [6.162, 1.9, 0.496], [8.329, 8.189, 7.3], [3.303, 8.686, 1.454], [10.488, 10.663, 5.68], [8.585, 7.296, 10.016], [2.287, 8.137, 0.626], [5.361, 10.409, 9.793], [2.123, 2.233, 8.351], [5.936, 4.059, 5.365], [6.316, 1.089, 8.221], [10.034, 6.809, 4.633], [8.235, 10.602, 7.935], [7.777, 1.344, 6.082], [1.102, 8.628, 7.958], [7.653, 5.43, 3.151], [2.737, 7.166, 3.138], [2.297, 8.402, 10.117], [1.176, 8.11, 9.302], [9.69, 4.17, 8.528], [4.308, 9.443, 0.851], [4.168, 9.319, 3.691], [5.218, 10.164, 1.638], [4.099, 9.311, 5.154], [10.416, 4.55, 2.325], [1.703, 1.585, 4.282], [0.029, 7.166, 0.454], [10.795, 1.167, 10.292], [5.935, 5.834, 0.227], [3.35, 8.486, 2.867], [3.103, 3.925, 0.204], [9.492, 0.758, 9.955], [0.986, 1.596, 2.894], [10.541, 9.278, 5.885], [1.445, 6.879, 2.547], [7.247, 3.81, 7.736], [4.633, 10.207, 6.061], [4.975, 6.439, 3.879], [9.669, 8.064, 7.893], [2.363, 3.89, 1.343], [7.748, 9.388, 7.327], [10.224, 8.382, 4.69], [8.35, 3.929, 8.724], [1.104, 4.54, 4.918], [8.995, 10.884, 8.978], [5.362, 10.814, 8.449], [7.453, 0.828, 7.287], [4.488, 10.163, 7.515], [9.751, 7.547, 9.208], [3.581, 6.136, 3.451], [0.067, 7.538, 9.907], [5.095, 10.158, 3.012], [7.241, 5.48, 0.159], [3.4, 9.414, 8.109], [3.375, 9.078, 9.506], [1.232, 7.401, 1.267], [8.472, 6.25, 0.178], [10.776, 2.383, 0.207], [10.768, 8.619, 7.238], [9.026, 3.938, 5.14], [5.947, 3.007, 10.427], [1.706, 1.616, 7.365], [5.147, 3.9, 2.361], [10.392, 4.682, 7.321], [4.385, 9.562, 10.323]], "H": [[5.005, 6.82, 4.904], [5.764, 10.756, 3.621], [2.126, 9.63, 6.405], [5.645, 6.858, 0.441], [6.816, 9.507, 6.788], [2.5, 0.837, 4.256], [0.036, 1.051, 2.936], [7.629, 7.621, 9.624], [1.589, 0.976, 2.219], [5.279, 0.101, 5.688], [1.53, 5.231, 5.658], [6.862, 1.099, 9.175], [7.703, 10.369, 0.78], [0.785, 0.707, 9.866], [3.514, 8.492, 5.553], [0.434, 5.163, 7.602], [5.401, 7.241, 3.267], [0.096, 8.639, 3.95]], "Si": [[9.166, 7.904, 0.905], [0.339, 5.732, 3.577], [8.853, 0.39, 4.856], [9.36, 5.617, 6.0], [0.694, 3.117, 1.743], [4.946, 4.287, 0.465], [6.235, 0.137, 0.378], [4.08, 4.469, 7.963], [10.119, 5.462, 0.679], [7.669, 3.757, 10.46], [8.189, 6.882, 4.023], [5.76, 2.875, 8.538], [2.46, 3.267, 4.582], [6.14, 5.159, 6.99], [7.512, 3.186, 5.954], [10.672, 3.491, 5.854], [4.283, 3.45, 5.961], [8.838, 4.078, 3.274], [8.921, 2.04, 0.515], [8.598, 9.196, 3.782], [8.304, 1.79, 2.849], [6.033, 4.942, 3.669], [3.401, 4.336, 2.849], [2.292, 3.749, 9.393], [7.479, 6.884, 6.318], [9.068, 10.055, 1.658], [10.878, 3.972, 9.962], [6.068, 2.328, 2.237], [0.652, 1.282, 5.876]]}}, "structure_relaxed_by_dft": {"cubic_cell_side_angstrom": 10.898, "positions_angstrom": {"C": [[2.238, 9.192, 7.353], [6.146, 1.919, 0.496], [8.323, 8.208, 7.318], [3.322, 8.656, 1.426], [10.443, 10.654, 5.671], [8.601, 7.367, 10.035], [2.317, 8.074, 0.587], [5.356, 10.442, 9.768], [2.091, 2.206, 8.373], [5.935, 4.074, 5.375], [6.297, 1.109, 8.171], [10.04, 6.798, 4.646], [8.215, 10.63, 7.955], [7.799, 1.358, 6.047], [1.121, 8.574, 7.914], [7.632, 5.467, 3.134], [2.735, 7.162, 3.13], [2.326, 8.346, 10.077], [1.207, 8.031, 9.249], [9.702, 4.179, 8.528], [4.319, 9.428, 0.82], [4.205, 9.295, 3.657], [5.255, 10.141, 1.604], [4.118, 9.303, 5.115], [10.397, 4.564, 2.334], [1.695, 1.523, 4.304], [0.038, 7.159, 0.423], [10.786, 1.162, 10.419], [5.911, 5.878, 0.21], [3.362, 8.468, 2.839], [3.087, 3.937, 0.213], [9.465, 0.826, 9.972], [0.971, 1.598, 2.917], [10.542, 9.262, 5.873], [1.44, 6.875, 2.531], [7.262, 3.826, 7.729], [4.65, 10.205, 6.029], [4.942, 6.442, 3.978], [9.673, 8.039, 7.871], [2.345, 3.934, 1.366], [7.7, 9.387, 7.431], [10.254, 8.369, 4.695], [8.361, 3.959, 8.722], [1.097, 4.493, 4.887], [8.982, 0.093, 8.974], [5.354, 10.836, 8.416], [7.463, 0.84, 7.249], [4.489, 10.18, 7.482], [9.77, 7.507, 9.171], [3.564, 6.134, 3.503], [0.092, 7.475, 9.858], [5.147, 10.119, 2.98], [7.219, 5.529, 0.149], [3.4, 9.412, 8.073], [3.387, 9.064, 9.47], [1.245, 7.368, 1.23], [8.461, 6.268, 0.216], [10.748, 2.412, 0.262], [10.783, 8.594, 7.217], [9.023, 3.947, 5.131], [5.936, 3.027, 10.406], [1.664, 1.587, 7.386], [5.132, 3.943, 2.351], [10.436, 4.634, 7.31], [4.384, 9.573, 10.297]], "H": [[4.958, 6.732, 5.039], [5.83, 10.708, 3.588], [2.132, 9.602, 6.359], [5.599, 6.895, 0.461], [6.741, 9.491, 6.934], [2.476, 0.751, 4.273], [0.0, 1.083, 2.944], [7.633, 7.673, 9.648], [1.563, 0.99, 2.213], [5.305, 0.093, 5.651], [1.536, 5.159, 5.648], [6.835, 1.145, 9.135], [7.772, 10.359, 0.748], [0.769, 0.561, 10.187], [3.512, 8.491, 5.505], [0.487, 5.111, 7.589], [5.362, 7.303, 3.44], [0.152, 8.609, 3.972]], "Si": [[9.195, 7.938, 0.848], [0.348, 5.737, 3.572], [8.829, 0.372, 4.804], [9.402, 5.62, 6.023], [0.684, 3.145, 1.788], [4.936, 4.32, 0.463], [6.27, 0.142, 0.346], [4.034, 4.493, 7.955], [10.1, 5.471, 0.695], [7.655, 3.81, 10.445], [8.181, 6.907, 4.035], [5.755, 2.898, 8.51], [2.455, 3.211, 4.553], [6.153, 5.174, 7.005], [7.518, 3.202, 5.953], [10.666, 3.469, 5.837], [4.255, 3.535, 5.938], [8.813, 4.115, 3.277], [8.872, 2.095, 0.53], [8.648, 9.185, 3.729], [8.254, 1.812, 2.829], [6.021, 4.98, 3.665], [3.392, 4.357, 2.865], [2.278, 3.722, 9.416], [7.52, 6.88, 6.322], [9.242, 10.083, 1.641], [10.865, 3.977, 9.978], [6.006, 2.335, 2.241], [0.626, 1.25, 5.895]]}}, "run_times": ["melt and quenches on learned NEPs in LAMMPS, and an anneal on PET-MAD-S 1.6, 6 runs (112 to 114 atoms): 3,100 to 5,291 s each on 4 vCPUs (AMD EPYC, Intel Xeon).", "r²SCAN+rVV10 relaxation in VASP, 4 runs (112 to 114 atoms): 335 to 1,965 s each on 16 vCPUs (AMD EPYC, Intel Xeon).", "r²SCAN response to a field in VASP, with no result: 54 s on 16 vCPUs (Intel Xeon).", "r²SCAN+rVV10 elastic constants in VASP, 4 runs (112 to 114 atoms): 547 to 832 s each on 16 vCPUs (AMD EPYC, Intel Xeon).", "HSE06 levels in VASP, 2 runs (112 to 114 atoms): 45 to 98 s each on 16 vCPUs (AMD EPYC, Intel Xeon).", "r²SCAN optical spectrum in VASP, 2 runs (112 to 114 atoms): 375 to 956 s each on 16 vCPUs (AMD EPYC, Intel Xeon).", "r²SCAN response to a field in VASP (114 atoms): 1,527 s on 16 vCPUs (Intel Xeon).", "r²SCAN+rVV10 force constants in VASP (114 atoms): 697 s on 16 vCPUs (AMD EPYC)."]}